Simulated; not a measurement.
{"fragment": "N2", "formula": "N2", "face": "NbSi₂(10-12)", "about": "Part of a network of reactions for the thermal atomic layer deposition of NbSi2 on itself. The slab was cut from the crystal at rev-vdW-DF2's lattice (a = 4.810, c = 6.607 Å), and is 7.6 Å thick, with its lowest 52% of atoms held and Si outermost. In rev-vdW-DF2 it had the lowest surface energy, by only 1 to 3%, of 24 endings of 6 low-index faces that aren't polar, each in its smallest cell, at chemical potentials midway between those of the film's equilibria with its two neighbouring solids. In rev-vdW-DF2's tests of this slab with Cl, CO and an adatom, a finer k-mesh than the energies' moved an energy of adsorption by up to 0.006 eV (0.5%), a wider cell (where the site was the same) by 0.01 eV (1.0%), and more held layers by 0.03 eV (2.5%), where the percentages are of those energies' mean size.", "method": "Plane-wave PAW DFT. rev-vdW-DF2 made the structures and vibrations, from starts that learned potentials proposed, and r²SCAN+rVV10, optB88-vdW and RPBE are single points on those structures. optB88-vdW is close kin to rev-vdW-DF2, so their agreement shows little, and RPBE has no dispersion, so it binds large fragments too weakly. A star marks what is adsorbed. Each fragment is alone in its cell on a clean face, where a film that grows is crowded and rough. Energies are electronic, with no zero-point energy unless they say so. The slab is Nb27Si60, with its lowest 45 atoms held, in a cell of 1.53 nm² by 25 Å, with a dipole correction. Its k-mesh is 2×2 shifted for structures and 3×3 shifted for energies, which are extrapolated from a Gaussian smearing of 0.2 eV. Each energy had a search for lower electronic states. rev-vdW-DF2's also tested for a magnet, and the other methods have spin only where it found one. Free molecules and solids were relaxed in rev-vdW-DF2 too, in cells and meshes of their own, and each method has one cutoff for them and the slab. Atoms count as bonded within 1.22 times the sum of their covalent radii plus 0.1 Å, and hollows of different stacking aren't told apart. Wavenumbers are with the slab held still, so by the reduced mass the stretch of a bond to one of its atoms is too low, by up to about half where that atom is much the lighter.", "search": "The learned potential PET-MAD relaxed 40 starts, which were made by docking it at random sites. It then tried 16 changes to the lowest. Another learned potential relaxed 48 more starts. DFT relaxed 4 of the proposed structures.", "known_errors": ["Against 9 binding energies of H, O and small molecules on Ru, Rh and Ir, derived from measurements, the mean absolute error was 0.33 eV (29% of the mean size) in rev-vdW-DF2, 0.49 (43%) in r²SCAN+rVV10, 0.33 (29%) in optB88-vdW and 0.29 (25%) in RPBE. In rev-vdW-DF2, all of them were too strong. RPBE's error is mostly that of NH₃ and two alkanes, which it binds too weakly or not at all. In rev-vdW-DF2, 7 differences between them of over 0.2 eV (0.61 on average) were 25% off, and 100% had the right sign. So rev-vdW-DF2 missed our pass mark (0.2 eV and 25%, with differences under 50% off and 85% right in sign). Trends between faces are barely tested. No measured case had a halogen, a precursor or a large ligand, or was on Mo or a compound.", "A random 75 early fragments were searched again, about three times as hard and from another seed. In rev-vdW-DF2 that found a state over 0.1 eV lower (3% of a mean formation energy) in 6 of them, by at most 0.8 eV. The larger ones among them had had about 50 to 65 starts on PET-MAD, where later ones have 112."], "adsorption_energy_eV": {"reaction": "N2(g) → N2*", "rev-vdW-DF2": -0.45, "r²SCAN+rVV10": -0.45, "optB88-vdW": -0.44, "RPBE": -0.04, "range": "0.41 eV, 119% of their mean size (0.01 eV without RPBE)", "signs": "agree"}, "formation_energy_eV": {"reaction": "2 NH3(g) → N2* + 3 H2(g)", "rev-vdW-DF2": 1.24, "r²SCAN+rVV10": 1.54, "optB88-vdW": 1.11, "RPBE": 1.57, "range": "0.46 eV, 34% of their mean size (0.43 eV without RPBE)", "signs": "agree"}, "desorption": {"about": "Whole, by detailed balance with an ideal gas, assuming that every collision sticks with no barrier, on 15 sites a nm². It may react sooner. The adsorbate's atoms vibrate harmonically on a rigid slab, with imaginary modes and those under 50 cm⁻¹ raised to that, which understates the entropy of what is loosely bound.", "°C": [200, 300, 400], "rev-vdW-DF2_zero_point_change_on_adsorbing_eV": 0.05, "free_energy_of_adsorption_at_10_Pa_eV": {"rev-vdW-DF2": [0.66, 0.88, 1.09], "r²SCAN+rVV10": [0.65, 0.87, 1.09], "optB88-vdW": [0.66, 0.88, 1.1]}, "log10_rate_constant_per_s": {"rev-vdW-DF2": [11.2, 11.8, 12.3], "r²SCAN+rVV10": [11.1, 11.8, 12.3], "optB88-vdW": [11.2, 11.9, 12.3], "range": [0.1, 0.1, 0.0]}, "unbound_at_this_structure_or_too_weakly_bound_for_a_rate_in": ["RPBE"]}, "in_rev-vdW-DF2": {"bonded": "N to 1 Nb", "bonds_to_the_slab_Å": {"N1–Nb(s)": [2.21]}, "own_bonds_Å": {"N1–N2": 1.12}, "bader_charge_e": -0.27, "bader_charges_e": {"N1": -0.31, "N2": 0.04}, "work_function_eV": {"clean": 4.98, "with_it": 4.96}, "d_band_centre_of_the_bonded_atoms_when_clean_eV": 0.64, "largest_move_of_a_slab_atom_Å": 0.11, "wavenumbers_cm-1": "65 87 261 325 354 2144", "poses_and_their_eV_above_it_on_the_structures_mesh": [["N to 1 Nb", 0.0], ["N to 1 Nb", 0.1], ["N to 2 Nb; N to 1 Nb and 1 Si", 0.27], ["no bond to the slab", 0.34]], "structure_Å": "N1 0.00 0.00 1.56; N2 -0.05 0.10 2.67; Nb(s) 0.11 -0.24 -0.63"}, "run_times": ["a search for a fragment's poses with the learned potential PET-MAD (89 atoms): 163 s on 16 vCPUs (AMD EPYC).", "relaxations with a learned potential, and not DFT (89 atoms): 6 s on one shared H100.", "rev-vdW-DF2 relaxation of a slab, 5 runs (87 to 89 atoms): 33 to 344 s each on 16 vCPUs (AMD EPYC, Intel Xeon).", "rev-vdW-DF2 single point on a slab, with a search for lower electronic states, 3 runs (87 to 89 atoms): 16 to 186 s each on 16 vCPUs (AMD EPYC).", "r²SCAN+rVV10 single point on a slab, with a search for lower electronic states, 2 runs (87 to 89 atoms): 89 to 480 s each on 16 vCPUs (AMD EPYC, Intel Xeon).", "optB88-vdW single point on a slab, with a search for lower electronic states, 2 runs (87 to 89 atoms): 48 to 172 s each on 16 vCPUs (AMD EPYC, Intel Xeon).", "RPBE single point on a slab, with a search for lower electronic states, 2 runs (87 to 89 atoms): 24 to 174 s each on 16 vCPUs (AMD EPYC, Intel Xeon).", "rev-vdW-DF2 force constants of an adsorbate by finite differences in the DFT code (89 atoms): 361 s on 16 vCPUs (Intel Xeon)."]}